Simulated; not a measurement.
{"formula": "Ba2Pd5Si4", "space_group": "Fmmm", "property": "optical response and colour of a metal", "method": {"name": "r²SCAN", "program": "dft", "known_error": "In our tests on 21 metals, its reflectance near 633 nm missed the measured one by 4 percentage points in the median, but by 19 to 28 in copper, TiN and AuAl₂, and in an earlier test by 38 in VN."}, "notes": ["The spectrum is that of independent particles, without local fields or spin–orbit coupling. The free electrons' damping isn't calculated, but taken as 0.1 eV. The transitions between bands are smeared by 0.1 eV, and their lifetimes, which would smooth peaks and dips, are left out.", "A reflectance is a flat surface's at normal incidence, and the colour is that of its mirror reflection in daylight. They and ε are means over polarisations. The film is free-standing and has that mean ε, and the sunlight is AM1.5G. The sphere is far smaller than the wavelength, and a value for a range is a mean over photon energy.", "The lowest plasmon is taken as the first energy at which ε₁ rises through zero with an ε₂ under 2, or under 5 if that zero is sharp. The strongest peak of energy loss can lie far higher. Over 8 eV ε₁ often grazes zero, so the plasmon can be many eV wide, and another zero could have counted. Its energy hasn't been tested against measurement."], "structure": {"cell": {"a": 6.13, "b": 11.226, "c": 12.993}, "sites": [["Ba", "8i", 0, 0, 0.3583], ["Pd", "4a", 0, 0, 0], ["Pd", "8e", 0.25, 0.25, 0], ["Pd", "8f", 0.25, 0.25, 0.25], ["Si", "16m", 0, 0.1618, 0.1258]], "relaxed_in": "r²SCAN", "starting_structure": "a calculated one from the Alexandria database"}, "values": {"unscreened_plasma_energy_of_free_electrons_eV": 4.05, "least_unscreened_plasma_energy_over_polarisations_eV": 3.67, "polarisation_of_plasmon_and_onset": "along a", "lowest_plasmon_eV": 11.94, "interband_onset_eV": null, "reflectance_percent": {"450 nm": 35, "550 nm": 41, "633 nm": 46, "650 nm": 48}, "permittivity_at_633_nm": {"ε1": -2.3, "ε2": 7.7}, "interband_ε2": {"0.5 eV": 59, "0.75 eV": 46, "1 eV": 28, "1.25 eV": 14, "1.5 eV": 11, "2 eV": 7.6, "3 eV": 6.2, "5 eV": 6.4}, "plasmonic_quality_−ε1/ε2_at_633_nm": 0.3, "colour_CIELAB": {"L*": 71, "a*": 0, "b*": 7, "C*": 7}, "sunlight_absorbed_by_an_opaque_piece_percent": 43, "daylight_through_a_10_nm_film_percent": 46, "width_of_hyperbolic_range_eV": 0.0, "absorption_of_a_small_sphere_in_water_um2_per_um3": {"400 to 700 nm": 29, "700 to 1350 nm": 8.3}, "mean_interband_ε2_from_800_to_2500_nm": 29}, "ground_state": {"method": "r²SCAN", "program": "dft", "energy_above_hull_meV_per_atom": 69, "magnetic_order": "none"}, "notes_on_the_results": {"notes": ["The free electrons' plasma energy is 4.05 eV (4.3 along a, 3.7 along b and 4.2 along c). The plasmon is given for light polarised along a, where the crystal conducts best. That polarisation's ε₁ first rises through zero at 2.12 eV, but with an ε₂ of 7.2 that is too damped to count as a plasmon. The lowest zero that is sharp, or has little loss, is the plasmon at 11.94 eV.", "For light polarised along a, the ε₂ of the transitions between bands is already over 1 at 0.3 eV, the lowest energy that is looked at, so no onset is given. A clear window, in which it stays under 1 just above the plasmon, is looked for only where the plasmon lies under 5 eV.", "At 633 nm, by axis, ε is −1.8 + 7.7i along a, −0.57 + 7.6i along b and −4.6 + 7.9i along c. Depending on the polarisation, it reflects 43% along a, 39% along b and 54% along c, a contrast of 15 points.", "The absorption of a small sphere of it in water has no strong, clear peak between 0.5 and 5 eV. The sphere's plasmon needs ε₁ near −3.5 and a small ε₂.", "From 2.01 eV to 3.25 eV, ε₁ is negative for one polarisation and positive for another, and that is the widest of several such stretches. But to count as hyperbolic it has to be larger in size than ε₂ in both, and no such range is 0.05 eV wide. Within that stretch it comes nearest at 2.79 eV, where ε is 1.2 + 6.1i along a, 0.94 + 6.5i along b and −1.3 + 6.5i along c.", "The remaining notes are on the crystal's structure and ground state.", "Another structure of this formula, one built by analogy with a form of Ba₂Pd₅Ge₄, in space group Cmce, lies 69 meV per atom below the crystal."]}, "run_times": {"this_property": ["r²SCAN single point with independent-particle optics (11 atoms, 256 k-points, 128-point k-mesh for the optics, 165 bands, k·p interpolation between the k-points): 3.3 min on 4 vCPUs (Intel Xeon)."]}}